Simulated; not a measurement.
{"formula": "TeSe5", "space_group": "C2", "property": "spin–orbit splittings at the band edges", "method": {"name": "r²SCAN with spin–orbit coupling", "program": "dft", "known_error": "In our tests on 11 semiconductors with no atom heavier than tellurium, r²SCAN's split-off energies were typically 5% under the measured ones (in Carrier and Wei, arXiv:cond-mat/0403409), while its gaps are usually too narrow, and its spin splittings have had only one test against measurement (Sakano et al., arXiv:1205.3005)."}, "notes": ["The bands, and so the gap, were made self-consistent with spin–orbit coupling, with no atom moved.", "Coordinates of k are in the reciprocal axes of the conventional cell.", "The remaining notes are on the crystal's structure and ground state.", "Without spin–orbit coupling, a narrow gap in r²SCAN+rVV10 of a compound of Sb, Te, Hg or Tl can be too wide as well as too narrow."], "structure": {"cell": {"a": 7.541, "b": 4.278, "c": 10.382, "beta": 90.66}, "sites": [["Te", "2a", 0, 0, 0], ["Se", "2b", 0, 0.9516, 0.5], ["Se", "4c", 0.1146, 0.6126, 0.3391], ["Se", "4c", 0.1149, 0.6164, 0.824]], "relaxed_in": "r²SCAN+rVV10", "starting_structure": "a calculated one, made by putting other elements into a structure from the Materials Project or the Crystallography Open Database and relaxing it with the learned potential PET-OMat"}, "values": {"r²SCAN_gap_without_the_coupling_eV": 0.93, "r²SCAN_gap_with_the_coupling_eV": 0.87, "valence_top_at": "near k = (1, 0.31, 0.12)", "conduction_bottom_at": "near k = (1, 0.33, −0.01)", "valence_spin_splitting_meV": 230, "conduction_spin_splitting_meV": 6}, "ground_state": {"method": "r²SCAN+rVV10", "program": "dft", "energy_above_hull_meV_per_atom": 1, "magnetic_order": "none"}, "notes_on_the_results": {"notes": ["Without the coupling, neither edge is a threefold level that lies clear of the other bands, so no split-off energy is given.", "Spins at the valence edge: the band's two branches lie 225 meV apart, with their spins roughly along [0 1 −2]. The edge is a valley away from the k-points at which time reversal makes them meet, so it has no Rashba coefficient. Of such points the band comes nearest to the edge at the zone-boundary point k = (0.5, 0.5, 0), 76 meV lower, near which its branches part by 2αk, with α of 0.40 eV Å roughly along [1 1 −2], 0.07 roughly along [3 1 1], and next to nothing at right angles to both.", "Spins at the conduction edge: the band's two branches lie 6.0 meV apart. The edge is a valley away from the k-points at which time reversal makes them meet, so it has no Rashba coefficient. Of such points the band comes nearest to the edge at Γ, 215 meV higher, near which its branches part by 2αk, with α of 0.59 eV Å along [1 0 0], 0.27 along [0 0 1], and 0.13 at right angles to both.", "The remaining notes are on the crystal's structure and ground state.", "The crystal's relaxation began in space group P1 with 6 atoms in the primitive cell, and ended within 0.03 Å of the higher symmetry of space group C2."]}, "run_times": {"this_property": ["r²SCAN single point, 2 runs (6 atoms): 8 s (60 k-points) and 60 s (252 k-points) on 4 vCPUs.", "r²SCAN single point with band energies, 4 runs (6 atoms, 60 k-points): from 22 s (bands at 15 k-points) to 46 s (bands at 166 k-points) on 4 vCPUs (AMD EPYC), summing to 2.2 min.", "r²SCAN+SOC single point with band energies (6 atoms, 60 k-points, with a search for the band edges): 5.0 min on 16 vCPUs (AMD EPYC).", "Together these used 94 vCPU-minutes."]}}